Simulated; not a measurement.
{"material": "amorphous SiO₂/largely crystalline HfO₂ with an oxide layer of 75% Sr and 25% Te", "family": "dipole layers between amorphous silica and largely crystalline hafnia", "design": {"dopant": "Te", "codopant": "Sr", "share": 75}, "added_cations_1e14_per_cm2": {"Sr": 5.44, "Te": 1.81}, "method": "Learned potentials made this structure. NEP89 quenched the two films, and PET-MAD relaxed them, and then, with every mass set to 25 u, melted the middle of the stack at 5000 K, held it at 3200 K for 4.5 ps, cooled it to 1400 K in 9 ps and then to 100 K, and relaxed it. r²SCAN at 500 eV (PAW, Γ point, dipole correction) then relaxed it for up to 12 steps, towards 0.12 eV/Å. Atoms tagged 0 stayed where the potentials put them, and those tagged 2 moved as one body. The undoped stacks' and crystalline oxides' values were calculated beforehand in the DFT code, with the same PAW files. A threshold shift is the vacuum step of a blank, which is the same stack with a layer of HfO₂, less this stack's.", "check_against_measurements": "This method missed its check: for six elements, differences between mean shifts were 0.32 V off, where 0.25 was allowed and predicting no change gives 0.44. That supports a large change's direction, and not its size. The other quantities are unchecked. Measured with Sr alone, in other stacks: the most negative of five caps of unknown dose (Kirsch et al., Applied Physics Letters, 2008), whose shifts were 0.25 to 0.6 V in size (Sivasubramani et al., VLSI Symposium 2007). No measured shift was compared for Te.", "limits": "There is no silicon channel, gate metal or fixed charge, and the layer was put at the interface by hand. The potentials have no explicit long-range electrostatics. PET-MAD's energies favour large dipoles more than r²SCAN's do, so it probably exaggerates differences between layers. The slab's free faces can set its gap. The melt's height is fixed by an assumed volume for each oxide, which the added thickness mostly repeats.", "note": "This is one small glass. Its step scatters from glass to glass by 0.6 to 1.2 V, depending on the layer, so only the mean of many is a prediction. A state's shares are as the DFT code divides it among the atoms, and another division would give other shares.", "zero_of_the_shifts": "The blank only adds HfO₂ to HfO₂, which should shift nothing, yet its vacuum step lies 0.26 ± 0.05 V from that of the stack with no layer, for an unknown cause. So the zero of these shifts is unsure by about that much, and those from the blank were mostly more negative than the measured ones.", "threshold_shift_of_all_cells_V": {"mean": -1.175, "standard_error": 0.09, "cells": 128, "mean_from_the_stack_with_no_layer": -0.911}, "r2SCAN": {"vacuum_step_hafnia_less_silica_eV": -0.282, "slab_gap_eV": 4.054, "highest_filled_state_shares": {"Si": 0.02, "O": 0.75, "Hf": 0.01, "Sr": 0.01, "Te": 0.21}, "lowest_empty_state_shares": {"Si": 0.18, "O": 0.69, "Hf": 0.01, "Sr": 0.08, "Te": 0.04}, "threshold_shift_V": -1.635, "largest_force_left_eV_per_angstrom": 0.206, "dopants": {"Sr": {"effective_coordination_number": 5.0, "oxygen_bond_angstrom": 2.543, "share_of_its_oxygens_on_Si": 0.58, "share_of_its_oxygens_on_Hf": 0.42}, "Te": {"effective_coordination_number": 3.71, "oxygen_bond_angstrom": 1.982, "share_of_its_oxygens_on_Si": 0.38, "share_of_its_oxygens_on_Hf": 0.5}}, "Si_O_Si_bridges": 42, "oxygens_on_one_Si": 12, "O_O_bonds": 0}, "structure_from_the_learned_potentials": {"cell_angstrom": [10.5, 10.5, 29.0], "elements": "Si Si O O Si O Si O O O O O Si O O O Si O O O O Si O O Si O O O O O Si O O O O O O Si O O Si O O O Si O O O O O O Si O Si O O O Si O Si Si O Si Si Si Si Si O Si O Si O O O O Hf O Hf O O Hf O O Hf Hf Hf O Hf Hf O Hf O O O O O O O O Hf Hf O O O Hf Hf O Hf O O O O O Hf O O Hf Hf O O O Hf O O O O O Hf O O O Hf Hf O O O O Hf Hf Hf O O O O Sr O O Sr O O O O Sr Te Te O O O Sr O Sr Sr", "tags": "111011001010100101001111001110011000111011100111001000000111101000000110222122221111121121111222212122212212221121122211112111211122212211212121111111111111111111", "positions_angstrom": [[9.399, 8.296, 11.375], [0.244, 5.818, 12.002], [9.219, 7.79, 9.828], [8.092, 8.083, 7.589], [0.174, 2.635, 8.904], [7.897, 8.097, 11.99], [3.524, 4.917, 7.614], [3.116, 3.634, 6.67], [3.973, 8.605, 10.389], [4.098, 6.416, 5.122], [3.2, 3.09, 10.901], [0.769, 2.7, 5.693], [1.618, 1.287, 13.576], [2.774, 8.664, 6.092], [2.64, 6.227, 7.255], [7.344, 1.175, 9.688], [5.498, 5.743, 5.755], [7.99, 3.482, 10.05], [1.29, 6.825, 5.167], [4.812, 10.078, 5.686], [6.129, 9.512, 13.224], [2.206, 4.263, 10.348], [0.702, 3.814, 9.88], [3.94, 0.639, 10.586], [6.309, 0.128, 5.881], [5.06, 5.32, 7.261], [1.723, 5.417, 11.399], [5.93, 7.004, 13.67], [3.189, 4.803, 9.175], [6.863, 2.955, 7.324], [2.055, 2.389, 6.649], [5.076, 2.233, 8.885], [2.835, 0.506, 14.242], [10.346, 6.828, 7.508], [1.585, 2.335, 8.208], [8.13, 5.674, 8.602], [1.656, 9.945, 9.906], [7.38, 2.244, 10.945], [5.762, 2.549, 11.31], [6.619, 6.899, 5.698], [0.551, 0.281, 10.764], [10.274, 1.358, 9.803], [9.443, 5.36, 11.109], [3.594, 10.123, 8.121], [2.75, 7.057, 5.861], [0.09, 7.448, 12.079], [6.795, 5.669, 10.936], [8.21, 8.194, 14.598], [6.418, 1.572, 5.121], [9.166, 7.465, 5.267], [9.865, 9.825, 11.322], [3.431, 10.082, 6.515], [10.021, 4.987, 5.756], [7.791, 7.989, 5.981], [2.642, 0.963, 6.151], [6.151, 4.342, 5.147], [6.517, 0.387, 7.466], [5.049, 6.468, 15.054], [0.082, 3.42, 15.868], [3.292, 9.89, 9.727], [4.456, 2.16, 10.399], [9.66, 3.036, 7.676], [8.073, 5.077, 10.207], [9.029, 7.041, 8.428], [10.364, 6.546, 5.897], [6.956, 3.012, 5.691], [6.589, 1.735, 8.351], [8.534, 3.008, 5.294], [9.867, 3.431, 6.102], [0.176, 5.32, 13.548], [7.088, 8.21, 13.498], [7.341, 9.453, 5.428], [5.979, 7.384, 23.872], [8.372, 9.133, 21.865], [3.172, 0.383, 23.82], [5.679, 4.164, 18.598], [5.65, 2.134, 22.062], [9.789, 0.38, 22.351], [5.979, 0.384, 23.873], [3.122, 9.135, 21.863], [3.0, 5.697, 19.787], [9.604, 2.408, 18.043], [0.2, 1.103, 14.354], [3.167, 2.275, 19.47], [8.385, 3.353, 16.566], [7.123, 9.133, 23.45], [8.246, 1.397, 15.993], [8.545, 2.19, 19.762], [4.537, 7.384, 22.346], [3.778, 8.576, 17.822], [3.061, 9.074, 19.653], [1.86, 2.145, 17.892], [4.832, 4.914, 14.786], [5.65, 5.633, 22.06], [3.121, 2.135, 21.864], [0.73, 0.38, 23.876], [3.121, 5.637, 21.864], [4.48, 2.611, 18.068], [8.42, 3.885, 23.825], [8.552, 5.508, 19.67], [1.875, 5.631, 23.451], [5.979, 3.885, 23.874], [0.4, 9.132, 22.063], [6.758, 6.074, 18.99], [7.124, 5.633, 23.451], [1.875, 2.132, 23.451], [6.538, 3.838, 16.865], [7.124, 2.133, 23.451], [0.729, 3.882, 23.879], [3.17, 3.884, 23.819], [5.921, 6.945, 16.335], [4.35, 7.432, 20.204], [8.371, 2.135, 21.866], [5.525, 7.458, 18.218], [8.47, 4.235, 14.76], [3.171, 7.384, 23.822], [9.787, 7.381, 22.351], [4.538, 3.885, 22.347], [3.861, 0.407, 20.039], [9.75, 3.912, 20.224], [4.212, 5.664, 18.168], [0.67, 3.83, 17.951], [0.399, 5.632, 22.064], [4.348, 3.928, 20.253], [1.541, 5.398, 17.014], [9.254, 5.024, 17.773], [0.399, 2.132, 22.066], [7.362, 10.4, 17.464], [1.868, 4.054, 19.585], [1.282, 9.792, 19.11], [0.731, 7.382, 23.876], [1.876, 9.13, 23.45], [9.787, 3.881, 22.352], [9.209, 9.581, 17.748], [8.42, 7.384, 23.825], [8.421, 0.382, 23.823], [9.521, 0.429, 20.271], [9.975, 9.17, 19.491], [4.539, 0.385, 22.348], [2.411, 7.2, 16.901], [5.65, 9.134, 22.06], [1.933, 7.213, 19.11], [8.371, 5.636, 21.866], [6.209, 10.324, 15.824], [0.572, 0.305, 16.632], [0.98, 8.245, 16.271], [5.913, 2.058, 14.269], [3.759, 9.036, 13.281], [6.609, 9.007, 18.593], [1.812, 2.933, 13.733], [8.096, 2.094, 12.321], [7.121, 1.383, 18.674], [6.518, 4.255, 13.212], [10.285, 3.315, 13.993], [7.156, 0.683, 14.36], [3.61, 7.273, 15.148], [9.563, 7.281, 20.133], [7.259, 3.79, 19.793], [9.69, 6.636, 15.655], [1.356, 0.93, 11.991], [6.149, 7.786, 10.059], [4.02, 2.754, 15.617]]}, "structure_after_r2SCAN": {"cell_angstrom": [10.5, 10.5, 29.0], "elements": "Si Si O O Si O Si O O O O O Si O O O Si O O O O Si O O Si O O O O O Si O O O O O O Si O O Si O O O Si O O O O O O Si O Si O O O Si O Si Si O Si Si Si Si Si O Si O Si O O O O Hf O Hf O O Hf O O Hf Hf Hf O Hf Hf O Hf O O O O O O O O Hf Hf O O O Hf Hf O Hf O O O O O Hf O O Hf Hf O O O Hf O O O O O Hf O O O Hf Hf O O O O Hf Hf Hf O O O O Sr O O Sr O O O O Sr Te Te O O O Sr O Sr Sr", "tags": "111011001010100101001111001110011000111011100111001000000111101000000110222122221111121121111222212122212212221121122211112111211122212211212121111111111111111111", "positions_angstrom": [[9.427, 8.344, 11.333], [0.275, 5.925, 11.956], [9.236, 7.827, 9.801], [8.092, 8.083, 7.589], [0.19, 2.714, 8.902], [8.014, 8.056, 12.064], [3.524, 4.917, 7.614], [3.116, 3.634, 6.67], [3.702, 8.596, 10.42], [4.098, 6.416, 5.122], [3.104, 3.05, 10.808], [0.769, 2.7, 5.693], [1.397, 1.365, 13.523], [2.774, 8.664, 6.092], [2.64, 6.227, 7.255], [7.345, 1.248, 9.701], [5.498, 5.743, 5.755], [7.98, 3.566, 10.108], [1.29, 6.825, 5.167], [4.812, 10.078, 5.686], [5.893, 9.304, 12.71], [2.204, 4.319, 10.309], [0.711, 3.993, 9.731], [3.909, 0.626, 10.549], [6.309, 0.128, 5.881], [5.06, 5.32, 7.261], [1.747, 5.445, 11.392], [5.955, 6.959, 13.604], [3.249, 4.844, 9.187], [6.863, 2.955, 7.324], [2.055, 2.389, 6.649], [5.041, 2.196, 8.824], [2.478, 0.641, 14.454], [10.346, 6.828, 7.508], [1.585, 2.335, 8.208], [8.13, 5.674, 8.602], [1.545, 10.072, 9.733], [7.313, 2.337, 10.94], [5.68, 2.617, 11.22], [6.619, 6.899, 5.698], [0.519, 0.328, 10.734], [10.288, 1.552, 9.94], [9.465, 5.456, 11.078], [3.594, 10.123, 8.121], [2.75, 7.057, 5.861], [0.201, 7.56, 11.967], [6.782, 5.776, 10.92], [7.9, 8.58, 14.624], [6.418, 1.572, 5.121], [9.166, 7.465, 5.267], [9.795, 9.9, 11.241], [3.431, 10.082, 6.515], [10.021, 4.987, 5.756], [7.791, 7.989, 5.981], [2.642, 0.963, 6.151], [6.151, 4.342, 5.147], [6.517, 0.387, 7.466], [4.89, 6.573, 14.879], [-0.125, 3.507, 15.618], [3.182, 9.906, 9.696], [4.392, 2.153, 10.326], [9.66, 3.036, 7.676], [8.061, 5.167, 10.216], [9.029, 7.041, 8.428], [10.364, 6.546, 5.897], [6.956, 3.012, 5.691], [6.589, 1.735, 8.351], [8.534, 3.008, 5.294], [9.867, 3.431, 6.102], [0.136, 5.478, 13.507], [6.958, 8.287, 13.39], [7.341, 9.453, 5.428], [5.742, 7.506, 23.561], [8.134, 9.255, 21.554], [2.934, 0.505, 23.509], [5.449, 4.308, 18.293], [5.413, 2.256, 21.75], [9.551, 0.502, 22.039], [5.741, 0.506, 23.562], [2.884, 9.257, 21.552], [2.76, 5.796, 19.492], [9.333, 2.512, 17.723], [-0.115, 1.267, 14.09], [2.949, 2.396, 19.181], [8.169, 3.504, 16.28], [6.885, 9.255, 23.139], [7.896, 1.55, 15.606], [8.28, 2.277, 19.438], [4.3, 7.506, 22.035], [3.541, 8.703, 17.553], [2.777, 9.192, 19.365], [1.61, 2.252, 17.646], [4.548, 5.044, 14.61], [5.413, 5.755, 21.749], [2.884, 2.257, 21.552], [0.492, 0.502, 23.565], [2.884, 5.759, 21.552], [4.25, 2.75, 17.78], [8.182, 4.007, 23.513], [8.304, 5.62, 19.385], [1.637, 5.753, 23.14], [5.741, 4.007, 23.563], [0.162, 9.254, 21.752], [6.506, 6.198, 18.769], [6.887, 5.755, 23.14], [1.637, 2.253, 23.14], [6.344, 4.017, 16.574], [6.886, 2.255, 23.14], [0.492, 4.004, 23.568], [2.932, 4.005, 23.508], [5.729, 7.051, 16.174], [4.105, 7.554, 19.908], [8.134, 2.257, 21.555], [5.284, 7.601, 18.026], [8.308, 4.386, 14.484], [2.934, 7.506, 23.511], [9.549, 7.503, 22.04], [4.301, 4.007, 22.035], [3.603, 0.516, 19.723], [9.526, 4.013, 19.881], [3.971, 5.797, 17.867], [0.414, 3.932, 17.737], [0.162, 5.754, 21.753], [4.128, 4.063, 19.948], [1.336, 5.477, 16.796], [9.013, 5.159, 17.474], [0.161, 2.254, 21.755], [7.109, 10.448, 17.096], [1.64, 4.153, 19.334], [0.991, 9.861, 18.807], [0.493, 7.503, 23.564], [1.638, 9.252, 23.139], [9.55, 4.003, 22.04], [8.982, 9.691, 17.41], [8.183, 7.506, 23.514], [8.183, 0.504, 23.512], [9.297, 0.565, 19.965], [9.666, 9.294, 19.19], [4.301, 0.507, 22.037], [2.222, 7.272, 16.632], [5.412, 9.256, 21.749], [1.709, 7.317, 18.814], [8.134, 5.758, 21.555], [5.818, 10.458, 15.526], [0.461, 0.353, 16.373], [0.801, 8.314, 15.974], [5.54, 2.227, 14.053], [3.512, 9.304, 13.223], [6.43, 9.123, 18.327], [1.637, 2.998, 13.508], [7.933, 2.183, 12.367], [6.907, 1.413, 18.331], [6.267, 4.402, 13.075], [10.112, 3.479, 13.753], [6.794, 0.875, 14.116], [3.483, 7.435, 14.902], [9.314, 7.39, 19.811], [7.024, 3.886, 19.473], [9.418, 6.849, 15.494], [1.445, 0.712, 12.007], [5.976, 7.983, 10.423], [3.623, 2.929, 15.408]]}, "run_times": ["melt and quench of 2 cells with the learned potential PET-MAD, 64 runs (162 atoms): 2,706 to 5,179 s each on 4 vCPUs (AMD EPYC, Intel Xeon).", "r²SCAN relaxation, 128 runs (162 atoms): 121 to 1,333 s each on 16 vCPUs (AMD EPYC, Intel Xeon).", "HSE06 single point, 4 runs (162 atoms): 609 to 1,243 s each on 16 vCPUs (AMD EPYC, Intel Xeon)."]}